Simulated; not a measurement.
{"formula": "CuRhGeS4", "space_group": "Imma", "property": "electric field gradients and quadrupole couplings", "method": {"name": "r²SCAN", "program": "dft", "known_error": "In our tests on 74 crystals, 83 quadrupole couplings of various elements lay typically 10% from the measured ones, and within 25% four times in five, though small ones can be far off."}, "notes": ["The gradients are for atoms at rest. Vzz is the tensor's principal value of largest size. A coupling is the size of eQVzz/h, for the isotope's tabulated quadrupole moment Q (Stone, IAEA, INDC(NDS)-0833, 2021). A site's number counts its element's sites in the structure's order.", "The remaining notes are on the crystal's structure and ground state.", "r²SCAN puts Cu's and Ag's filled d levels too high, so such a compound's gap is typically 0.6 to 1.1 eV too narrow, and can close."], "caution": "Some of these results are doubtful; see the notes after them.", "structure": {"cell": {"a": 6.99, "b": 7.059, "c": 9.795}, "sites": [["Cu", "4e", 0, 0.25, 0.6199], ["Rh", "4a", 0, 0, 0], ["Ge", "4c", 0.25, 0.25, 0.25], ["S", "8h", 0, 0.0109, 0.2413], ["S", "8i", 0.2271, 0.25, 0.0079]], "relaxed_in": "r²SCAN", "starting_structure": "a calculated one from the Alexandria database"}, "values": {"sites": {"Cu": {"Vzz_1e21_V_per_m2": -0.153, "asymmetry": 0.14, "Vzz_axis": "along c", "isotope": "63Cu", "quadrupole_coupling_size_MHz": 0.813, "highest_NQR_line_MHz": 0.408}, "Rh": {"Vzz_1e21_V_per_m2": -2.61, "asymmetry": 0.92}, "Ge": {"Vzz_1e21_V_per_m2": -4.3, "asymmetry": 0.1, "isotope": "73Ge", "quadrupole_coupling_size_MHz": 20.4, "highest_NQR_line_MHz": 3.39}, "S1": {"Vzz_1e21_V_per_m2": -1.96, "asymmetry": 0.13, "isotope": "33S", "quadrupole_coupling_size_MHz": 3.28, "highest_NQR_line_MHz": 1.65}, "S2": {"Vzz_1e21_V_per_m2": 3.01, "asymmetry": 0.51, "isotope": "33S", "quadrupole_coupling_size_MHz": 5.05, "highest_NQR_line_MHz": 2.63}}}, "ground_state": {"method": "r²SCAN", "program": "dft", "energy_above_hull_meV_per_atom": 0, "magnetic_order": "none"}, "notes_on_the_results": {"notes": ["By Löwdin's projections, Cu's d orbitals hold 9.74 electrons, and dxy + dx²−y² − (dxz + dyz)/2 − dz² is 0.00, with z along the axis of Vzz. These counts move charge from anions to cations, so they compare only between sites with like neighbours, and to about 0.03 electron. A positive imbalance makes Vzz more positive, but uneven p orbitals, which aren't counted, often outweigh it.", "Where the asymmetry is near 1, Vzz's sign and axis say little."]}, "run_times": {"this_property": ["r²SCAN single point with electric field gradients (14 atoms, 180 k-points): 19 s on 4 vCPUs (AMD EPYC).", "r²SCAN single point (14 atoms, 180 k-points): 27 s on 4 vCPUs (AMD EPYC).", "Together these used 3.1 vCPU-minutes."]}}